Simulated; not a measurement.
{"formula": "NiSO4·H2O", "space_group": "C2/c", "property": "orbital make-up of the electronic states", "method": {"name": "r²SCAN+U (U = 2.4 eV on Ni), with Löwdin's projections of the states", "program": "our DFT code", "known_error": "In our tests on eleven compounds of Cr to Ni, VASP's U, which acts on other orbitals than our DFT code's, gave the d states 1 to 9 points more of the valence edge, in one made the lowest empty state another band's, and moved the d states' centre up by up to 0.4 eV and the anion's p down by up to 0.6 in the five where those were compared, while another choice of orbitals often changes a share by 10 to 60% of itself."}, "notes": ["Our DFT code projects the states on free atoms' orbitals, made orthogonal by Löwdin's method, and our own script averages over energy, so counts and shares are approximate.", "A shell's centre is the mean energy of the middle 80% of its filled states, over all its element's atoms, and its marks are the means around their 10% and 90% points. Its count includes its share of the bonds, so a formally empty shell has one too.", "What a shell has below the lowest energy that is counted, as in the 2s bands of N, O and F, is left out, so its count can be short.", "Energies are from the valence-band top, and states are counted down to −12 eV. A shell may have gaps between its marks, so its centre is a mean and needn't be a level. Weight in a distant band can pull a mark far out, and the centre too.", "The U lowers the filled states of the shell that it acts on and raises the empty ones, so these figures depend on its size.", "The shares of the highest filled and the lowest empty state are means over any states that are degenerate with them. Those within 0.3 eV can differ, since a flatter band nearby can outweigh that state.", "The rest of the states lies in shells that aren't named, such as most elements' outer s, or in no orbital, as between the atoms. Most metals' empty p shells aren't projected on, so their neighbours' counts and shares take in part of that weight.", "The remaining notes are on the crystal's structure and ground state.", "In our tests on oxides of divalent Mn or Ni, the gap in r²SCAN with a U was mostly too narrow, by up to 1.8 eV.", "r²SCAN+U can choose the wrong magnetic order, or give one to a crystal that really has none."], "values": {"filled_shells": {"Ni 3d": {"electrons_per_atom": 8.2, "centre_eV": -2.4, "lower_mark_eV": -5.1, "upper_mark_eV": -0.9}, "H 1s": {"electrons_per_atom": 0.4, "centre_eV": -7.84, "lower_mark_eV": -9.3, "upper_mark_eV": -4.6}, "S 3p": {"electrons_per_atom": 1.2, "centre_eV": -6.47, "lower_mark_eV": -7.5, "upper_mark_eV": -3.2}, "O 2p": {"electrons_per_atom": 5.0, "centre_eV": -3.64, "lower_mark_eV": -7.8, "upper_mark_eV": -0.6}}, "shares_within_0.3_eV_of_the_valence_band_top_percent": {"O 2p": 79, "Ni 3d": 19, "the rest": 1}, "shares_within_0.3_eV_of_the_conduction_band_bottom_percent": {"Ni 3d": 86, "O 2p": 9, "S 3p": 1, "the rest": 4}, "shares_of_the_highest_filled_state_percent": {"O 2p": 77, "Ni 3d": 21, "the rest": 1}, "shares_of_the_lowest_empty_state_percent": {"Ni 3d": 87, "O 2p": 8, "S 3p": 1, "the rest": 4}}, "structure": {"cell": {"a": 6.762, "b": 7.693, "c": 7.409, "beta": 116.82}, "sites": [["Ni", "4c", 0.25, 0.25, 0], ["H", "8f", 0.0871, 0.0454, 0.7038], ["S", "4e", 0, 0.4107, 0.25], ["O", "4e", 0, 0.8793, 0.25], ["O", "8f", 0.0162, 0.302, 0.0943], ["O", "8f", 0.2009, 0.4767, 0.8425]], "relaxed_in": "r²SCAN+U (U = 2.4 eV on Ni)", "starting_structure": "a measured one from the Crystallography Open Database"}, "ground_state": {"method": "r²SCAN+U", "program": "our DFT code", "energy_above_hull_meV_per_atom": 0, "magnetic_order": "antiferromagnetic"}, "run_times": {"this_property": ["Our DFT code, r²SCAN+U single point with density of states (36 atoms, 4×4×4 k-mesh, 648-point k-mesh for the density of states, spin-polarised): 82 s on 16 vCPUs (AMD EPYC)."]}}